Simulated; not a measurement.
{"formula": "Ba2RhCuGa6", "space_group": "R-3m", "property": "plasma frequency and Fermi velocity", "method": {"name": "r²SCAN", "program": "The DFT code and BoltzTraP2 26.3.1", "known_error": "In our tests on 28 metals, its plasma frequencies missed the measured ones by 13% in the median and were mostly too high, most of all in the magnets Fe and FeSn, at 1.7 and 2.6 times the measured."}, "notes": ["BoltzTraP2 interpolated the bands from 687 irreducible k-points. The sums over the Fermi surface are at 300 K, without spin–orbit coupling. The plasma frequency is Drude's, unscreened. All electrons are taken to have one mean free path λ, which isn't calculated. Correlations that make electrons heavier are left out."], "structure": {"cell": {"a": 6.575, "c": 17.619}, "sites": [["Ba", "6c", 0, 0, 0.2051], ["Rh", "3a", 0, 0, 0], ["Cu", "3b", 0, 0, 0.5], ["Ga", "18h", 0.1331, 0.8669, 0.6152]], "relaxed_in": "r²SCAN", "starting_structure": "a calculated one from the Alexandria database"}, "values": {"plasma_frequency_eV": 3.02, "rms_fermi_velocity_1e5_m_per_s": 4.36, "resistivity_times_mean_free_path_1e-16_ohm_m2": 24.9, "lowest_plasma_frequency_eV": 2.86, "highest_plasma_frequency_eV": 3.32, "resistivity_times_mean_free_path_along_best_axis_1e-16_ohm_m2": 22.1, "resistivity_times_mean_free_path_along_worst_axis_1e-16_ohm_m2": 26.6}, "ground_state": {"method": "r²SCAN", "program": "dft", "energy_above_hull_meV_per_atom": 66, "magnetic_order": "none"}, "notes_on_the_results": {"notes": ["The plasma frequency is 2.86 eV in the ab plane and 3.32 along c, with a root mean square of 3.02. On their own k-mesh, these sums have 0.40 states per eV and atom at the Fermi level.", "The resistivity times λ is 26.6 × 10⁻¹⁶ Ω m² in the ab plane and 22.1 along c, with a harmonic mean of 24.9.", "The remaining notes are on the crystal's structure and ground state.", "The crystal's relaxation began in space group C2/m with 10 atoms in the primitive cell, and ended within 0.03 Å of the higher symmetry of space group R-3m."]}, "run_times": {"this_property": ["r²SCAN single point with band energies, 5 runs (10 atoms, 192 k-points): from 9 s (bands at 95 k-points) to 34 s (bands at 687 k-points) on 16 vCPUs (AMD EPYC), summing to 1.7 min.", "BoltzTraP2, band interpolation and Boltzmann transport, 3 runs (10 atoms): from 4 s (5 bands, 95 irreducible k-points) to 6 s (6 bands, 687 irreducible k-points) on 4 vCPUs (AMD EPYC), summing to 15 s.", "Together these used 29 vCPU-minutes."]}}